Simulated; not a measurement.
{"material": "amorphous SiO₂/largely crystalline HfO₂ with an oxide layer of 75% Nb and 25% Dy", "family": "dipole layers between amorphous silica and largely crystalline hafnia", "design": {"dopant": "Dy", "codopant": "Nb", "share": 75}, "added_cations_1e14_per_cm2": {"Dy": 1.81, "Nb": 5.44}, "method": "Learned potentials made this structure. NEP89 quenched the two films, and PET-MAD relaxed them, and then, with every mass set to 25 u, melted the middle of the stack at 5000 K, held it at 3200 K for 4.5 ps, cooled it to 1400 K in 9 ps and then to 100 K, and relaxed it. r²SCAN in our DFT code at 500 eV (PAW, Γ point, dipole correction) then relaxed it for up to 12 steps, towards 0.12 eV/Å. Atoms tagged 0 stayed where the potentials put them, and those tagged 2 moved as one body. The undoped stacks' and crystalline oxides' values were calculated beforehand in our DFT code, with the same PAW files. A threshold shift is the vacuum step of a blank, which is the same stack with a layer of HfO₂, less this stack's. The learned potential is poor for open 4f shells, so it melted Y in place of Dy, and only the DFT relaxation tells the two apart. There Dy is trivalent, with its 4f electrons held in the core, so their levels are left out of the gap.", "check_against_measurements": "This method missed its check: for six elements, differences between mean shifts were 0.32 V off, where 0.25 was allowed and predicting no change gives 0.44. That supports a large change's direction, and not its size. The other quantities are unchecked. Measured with Dy alone, in other stacks: about −0.25 V from a 1 nm cap, of which an unknown share reached the interface (Van Elshocht et al., Journal of Vacuum Science and Technology B 27, 209, 2009). No measured shift was compared for Nb.", "limits": "There is no silicon channel, gate metal or fixed charge, and the layer was put at the interface by hand. The potentials have no explicit long-range electrostatics. PET-MAD's energies favour large dipoles more than r²SCAN's do, so it probably exaggerates differences between layers. The slab's free faces can set its gap. The melt's height is fixed by an assumed volume for each oxide, which the added thickness mostly repeats.", "note": "This is one small glass. Its step scatters from glass to glass by 0.6 to 1.2 V, depending on the layer, so only the mean of many is a prediction. A state's shares are as our DFT code divides it among the atoms, and another division would give other shares.", "caution": "Some of these results are doubtful; see the notes after them.", "zero_of_the_shifts": "The blank only adds HfO₂ to HfO₂, which should shift nothing, yet its vacuum step lies 0.26 ± 0.05 V from that of the stack with no layer, for an unknown cause. So the zero of these shifts is unsure by about that much, and those from the blank were mostly more negative than the measured ones. This layer's mean shift is negative from the blank and positive from the stack with no layer, so the calculation doesn't show which way it moves a threshold.", "threshold_shift_of_all_cells_V": {"mean": -0.151, "standard_error": 0.07, "cells": 128, "mean_from_the_stack_with_no_layer": 0.113}, "r2SCAN": {"vacuum_step_hafnia_less_silica_eV": -1.362, "slab_gap_eV": 2.829, "highest_filled_state_shares": {"O": 0.94, "Si": 0.0, "Hf": 0.04, "Nb": 0.0, "Dy": 0.02}, "lowest_empty_state_shares": {"O": 0.32, "Si": 0.0, "Hf": 0.03, "Nb": 0.65, "Dy": 0.0}, "threshold_shift_V": -0.467, "largest_force_left_eV_per_angstrom": 0.112, "dopants": {"Dy": {"effective_coordination_number": 5.12, "oxygen_bond_angstrom": 2.255, "share_of_its_oxygens_on_Si": 0.0, "share_of_its_oxygens_on_Hf": 0.7}, "Nb": {"effective_coordination_number": 4.48, "oxygen_bond_angstrom": 1.913, "share_of_its_oxygens_on_Si": 0.24, "share_of_its_oxygens_on_Hf": 0.56}}, "Si_O_Si_bridges": 45, "oxygens_on_one_Si": 7, "O_O_bonds": 0}, "structure_from_the_learned_potentials": {"cell_angstrom": [10.5, 10.5, 30.0], "elements": "O O Si O O Si O O O O Si Si O Si O O Si Si Si O Si O O O Si Si O O O O Si Si O O O O Si O O O O O Si O Si Si O Si O O O O Si O O O O O O O O Si O Si Si Si O O Si O O O O O Hf O O O O O O Hf Hf Hf Hf O Hf Hf O O O O O O O Hf O Hf O O O O O O Hf O Hf Hf O O Hf O Hf O O O O O Hf Hf Hf O O Hf O O O Hf O O O Hf Hf O O Hf O O O O Hf Hf O O O O O O O O Nb Nb O Nb O O O Nb O O Nb O Dy O O O Nb O O Dy", "tags": "10011100110111100111001010010100011010000001010000110001011001111111010121122121211112211111222221211221122211222122111111112222111221221211222211111111111111111111111111", "positions_angstrom": [[5.671, 5.012, 11.9], [4.109, 6.675, 7.603], [1.584, 4.051, 8.126], [9.279, 10.082, 12.372], [3.039, 9.544, 9.951], [1.902, 5.719, 10.699], [2.352, 7.379, 5.85], [8.678, 5.124, 7.743], [3.181, 1.702, 10.38], [9.033, 3.364, 9.854], [1.629, 8.667, 6.57], [0.263, 6.354, 13.086], [1.279, 9.596, 13.214], [1.7, 8.699, 9.759], [6.706, 9.846, 12.366], [1.655, 8.47, 8.196], [7.398, 9.168, 8.659], [2.634, 10.439, 13.493], [7.964, 10.188, 11.447], [3.318, 3.744, 12.254], [3.836, 0.393, 6.428], [2.869, 3.189, 7.658], [4.093, 5.951, 13.65], [0.127, 3.354, 7.962], [4.087, 5.152, 12.3], [7.943, 5.652, 6.379], [7.91, 9.407, 5.559], [1.486, 7.184, 10.244], [6.96, 10.434, 7.739], [10.235, 7.694, 12.388], [5.672, 6.67, 8.023], [6.789, 10.482, 6.118], [5.194, 10.15, 5.878], [0.562, 9.502, 10.597], [3.897, 9.794, 12.689], [5.534, 3.272, 6.784], [0.123, 9.239, 12.138], [0.074, 8.82, 6.082], [6.182, 8.06, 8.718], [6.534, 6.389, 6.691], [7.602, 4.289, 5.507], [2.514, 9.981, 6.176], [3.943, 3.288, 6.428], [5.235, 0.087, 10.532], [9.007, 8.393, 6.285], [5.276, 0.15, 12.304], [3.984, 0.674, 8.033], [2.973, 6.073, 6.597], [8.116, 2.613, 7.41], [3.692, 1.853, 5.674], [4.568, 2.56, 17.193], [1.699, 4.486, 9.696], [9.042, 3.619, 8.258], [3.614, 4.779, 5.774], [7.008, 1.477, 5.474], [3.832, 7.664, 18.958], [8.846, 6.849, 5.732], [3.477, 5.944, 11.04], [7.762, 5.644, 11.089], [8.65, 8.45, 7.883], [5.913, 5.393, 8.991], [3.904, 0.389, 9.666], [7.942, 1.161, 10.819], [7.923, 2.72, 10.826], [3.46, 2.183, 11.921], [6.446, 4.943, 10.424], [9.385, 5.59, 13.557], [6.548, 3.334, 10.243], [7.038, 2.917, 6.244], [7.987, 9.276, 10.134], [1.665, 5.462, 7.348], [4.976, 1.781, 12.312], [0.357, 5.957, 24.52], [1.024, 0.796, 18.838], [10.075, 6.122, 18.835], [7.998, 7.698, 22.511], [5.277, 0.703, 22.706], [3.806, 5.903, 20.849], [8.042, 2.447, 24.466], [1.359, 9.53, 20.7], [0.352, 2.457, 24.525], [5.075, 9.459, 19.191], [2.447, 7.641, 20.414], [4.429, 6.406, 15.523], [5.15, 6.038, 19.055], [0.35, 9.46, 24.526], [6.75, 4.198, 24.093], [7.708, 7.753, 20.41], [9.144, 9.435, 20.886], [5.557, 5.768, 17.072], [3.047, 7.651, 16.012], [6.493, 3.998, 18.773], [7.998, 4.196, 22.508], [8.042, 9.443, 24.471], [5.277, 4.203, 22.703], [1.5, 7.708, 24.097], [0.027, 0.705, 22.709], [2.356, 0.791, 20.474], [2.747, 7.714, 22.51], [3.885, 2.436, 20.796], [9.389, 4.244, 19.223], [7.997, 0.695, 22.513], [5.277, 7.706, 22.705], [6.61, 2.464, 20.724], [5.195, 2.424, 19.216], [0.025, 7.708, 22.71], [4.162, 2.454, 22.992], [6.748, 7.698, 24.096], [9.003, 0.536, 18.869], [1.376, 2.599, 20.822], [1.498, 0.708, 24.1], [8.047, 5.942, 24.466], [9.413, 2.452, 22.994], [8.606, 5.85, 17.338], [5.601, 2.451, 24.52], [2.793, 9.459, 24.47], [1.31, 5.65, 20.324], [6.177, 0.707, 18.936], [7.797, 4.167, 20.44], [10.424, 9.532, 19.248], [10.082, 2.366, 18.737], [2.407, 1.441, 12.925], [9.88, 8.128, 15.994], [7.708, 0.695, 20.41], [2.748, 4.206, 22.507], [2.798, 5.958, 24.461], [2.795, 2.461, 24.469], [9.415, 5.952, 22.994], [0.901, 7.718, 19.122], [6.598, 5.959, 20.465], [6.344, 7.84, 18.691], [9.411, 9.455, 22.997], [6.746, 0.698, 24.097], [6.565, 9.436, 20.666], [5.604, 5.952, 24.517], [4.165, 5.955, 22.988], [9.108, 6.149, 20.798], [0.027, 4.203, 22.709], [4.469, 9.834, 17.091], [8.965, 7.983, 18.774], [1.502, 4.205, 24.095], [4.16, 9.455, 22.996], [5.6, 9.451, 24.524], [2.748, 0.712, 22.514], [6.9, 4.84, 14.575], [5.93, 7.872, 15.262], [3.86, 9.475, 20.834], [9.102, 2.339, 20.756], [2.917, 10.407, 15.101], [8.111, 3.207, 12.4], [5.659, 9.746, 15.555], [2.374, 4.138, 20.38], [0.855, 6.0, 17.19], [7.762, 4.938, 12.975], [5.575, 0.392, 14.176], [3.147, 4.777, 15.95], [3.545, 0.667, 18.827], [2.935, 3.473, 17.162], [1.141, 6.629, 14.389], [9.05, 2.715, 17.138], [1.091, 7.441, 16.115], [1.482, 3.577, 18.533], [7.849, 7.806, 16.791], [3.798, 4.292, 18.911], [1.037, 5.405, 12.044], [1.979, 1.926, 16.525], [2.616, 0.194, 17.0], [1.347, 9.388, 17.169], [7.229, 9.935, 16.381], [7.509, 4.152, 16.777]]}, "structure_after_r2SCAN": {"cell_angstrom": [10.5, 10.5, 30.0], "elements": "O O Si O O Si O O O O Si Si O Si O O Si Si Si O Si O O O Si Si O O O O Si Si O O O O Si O O O O O Si O Si Si O Si O O O O Si O O O O O O O O Si O Si Si Si O O Si O O O O O Hf O O O O O O Hf Hf Hf Hf O Hf Hf O O O O O O O Hf O Hf O O O O O O Hf O Hf Hf O O Hf O Hf O O O O O Hf Hf Hf O O Hf O O O Hf O O O Hf Hf O O Hf O O O O Hf Hf O O O O O O O O Nb Nb O Nb O O O Nb O O Nb O Dy O O O Nb O O Dy", "tags": "10011100110111100111001010010100011010000001010000110001011001111111010121122121211112211111222221211221122211222122111111112222111221221211222211111111111111111111111111", "positions_angstrom": [[5.58, 4.868, 11.912], [4.109, 6.675, 7.603], [1.584, 4.051, 8.126], [9.292, 10.106, 12.354], [3.051, 9.518, 9.951], [1.857, 5.698, 10.705], [2.352, 7.379, 5.85], [8.678, 5.124, 7.743], [3.134, 1.66, 10.401], [9.014, 3.408, 9.858], [1.629, 8.667, 6.57], [0.125, 6.329, 13.026], [1.27, 9.463, 13.18], [1.704, 8.688, 9.756], [6.722, 9.915, 12.374], [1.655, 8.47, 8.196], [7.398, 9.168, 8.659], [2.607, 10.318, 13.506], [7.975, 10.213, 11.431], [3.198, 3.669, 12.306], [3.836, 0.393, 6.428], [2.869, 3.189, 7.658], [4.009, 5.851, 13.686], [0.127, 3.354, 7.962], [4.006, 5.057, 12.334], [7.943, 5.652, 6.379], [7.91, 9.407, 5.559], [1.506, 7.178, 10.251], [6.96, 10.434, 7.739], [10.112, 7.668, 12.308], [5.672, 6.67, 8.023], [6.789, 10.482, 6.118], [5.194, 10.15, 5.878], [0.56, 9.491, 10.579], [3.906, 9.732, 12.705], [5.534, 3.272, 6.784], [0.089, 9.196, 12.103], [0.074, 8.82, 6.082], [6.182, 8.06, 8.718], [6.534, 6.389, 6.691], [7.602, 4.289, 5.507], [2.514, 9.981, 6.176], [3.943, 3.288, 6.428], [5.22, 0.091, 10.543], [9.007, 8.393, 6.285], [5.257, 0.137, 12.312], [3.984, 0.674, 8.033], [2.973, 6.073, 6.597], [8.116, 2.613, 7.41], [3.692, 1.853, 5.674], [4.633, 2.676, 17.2], [1.694, 4.468, 9.693], [9.042, 3.619, 8.258], [3.614, 4.779, 5.774], [7.008, 1.477, 5.474], [3.643, 7.644, 19.005], [8.846, 6.849, 5.732], [3.424, 5.878, 11.086], [7.648, 5.634, 11.136], [8.65, 8.45, 7.883], [5.913, 5.393, 8.991], [3.89, 0.378, 9.666], [7.985, 1.157, 10.737], [7.911, 2.714, 10.804], [3.381, 2.117, 11.954], [6.374, 4.9, 10.435], [9.269, 5.547, 13.511], [6.528, 3.3, 10.205], [7.038, 2.917, 6.244], [7.97, 9.259, 10.145], [1.665, 5.462, 7.348], [4.911, 1.756, 12.341], [0.126, 5.935, 24.532], [0.896, 0.703, 18.731], [9.874, 6.076, 18.819], [7.766, 7.676, 22.523], [5.046, 0.681, 22.718], [3.614, 5.87, 20.858], [7.811, 2.425, 24.478], [1.144, 9.501, 20.676], [0.121, 2.435, 24.537], [4.897, 9.437, 19.227], [2.243, 7.593, 20.419], [4.209, 6.374, 15.558], [4.984, 6.009, 19.115], [0.119, 9.438, 24.539], [6.518, 4.176, 24.105], [7.522, 7.735, 20.417], [8.942, 9.39, 20.886], [5.384, 5.783, 17.095], [2.803, 7.555, 16.074], [6.32, 4.031, 18.86], [7.766, 4.174, 22.52], [7.81, 9.422, 24.484], [5.045, 4.181, 22.715], [1.268, 7.686, 24.11], [-0.204, 0.683, 22.721], [2.169, 0.743, 20.463], [2.516, 7.692, 22.523], [3.67, 2.423, 20.818], [9.377, 4.204, 19.367], [7.766, 0.673, 22.525], [5.045, 7.684, 22.717], [6.436, 2.455, 20.764], [5.053, 2.42, 19.288], [-0.206, 7.686, 22.723], [3.93, 2.432, 23.004], [6.517, 7.677, 24.108], [8.861, 0.517, 18.92], [1.14, 2.535, 20.763], [1.266, 0.686, 24.113], [7.815, 5.92, 24.478], [9.182, 2.43, 23.007], [8.295, 5.715, 17.504], [5.369, 2.429, 24.532], [2.562, 9.437, 24.483], [1.149, 5.602, 20.325], [6.001, 0.69, 18.979], [7.67, 4.173, 20.452], [10.224, 9.47, 19.217], [9.943, 2.332, 18.8], [2.367, 1.329, 12.961], [9.559, 7.927, 15.945], [7.524, 0.666, 20.432], [2.517, 4.184, 22.519], [2.567, 5.936, 24.473], [2.564, 2.439, 24.481], [9.184, 5.93, 23.006], [0.723, 7.662, 19.107], [6.407, 5.95, 20.533], [6.146, 7.801, 18.738], [9.18, 9.433, 23.01], [6.515, 0.676, 24.11], [6.365, 9.41, 20.696], [5.373, 5.93, 24.529], [3.934, 5.933, 23.001], [8.902, 6.128, 20.807], [-0.204, 4.181, 22.721], [4.24, 9.752, 17.16], [8.766, 7.953, 18.749], [1.271, 4.184, 24.108], [3.929, 9.433, 23.008], [5.368, 9.429, 24.536], [2.516, 0.69, 22.526], [6.8, 4.803, 14.611], [5.682, 7.843, 15.243], [3.645, 9.495, 20.837], [8.904, 2.305, 20.788], [2.879, 10.237, 15.116], [8.04, 3.162, 12.392], [5.43, 9.705, 15.583], [2.186, 4.076, 20.357], [0.586, 5.927, 17.154], [7.632, 4.877, 12.988], [5.538, 0.374, 14.225], [2.969, 4.708, 15.961], [3.379, 0.699, 18.816], [2.892, 3.389, 17.153], [0.989, 6.638, 14.335], [8.836, 2.729, 17.275], [0.819, 7.381, 16.089], [1.406, 3.476, 18.496], [7.538, 7.643, 16.808], [3.649, 4.249, 18.933], [0.93, 5.383, 12.003], [2.009, 1.817, 16.463], [2.405, 0.07, 17.033], [1.042, 9.31, 17.068], [6.954, 9.814, 16.504], [7.196, 4.024, 16.799]]}, "notes_on_the_results": {"known_limit": "Where our DFT code holds a lanthanide's 4f shell in the core, it uses pslibrary's PAW files with an added f projector. That projector was set by agreement with VASP, so a repeat in VASP isn't wholly independent. "}, "run_times": ["melt and quench of 2 cells with the learned potential PET-MAD, 64 runs (170 atoms): 2,602 to 6,623 s each on 4 vCPUs (AMD EPYC, Intel Xeon).", "r²SCAN relaxation in our DFT code, 128 runs (170 atoms): 112 to 731 s each on 16 vCPUs (AMD EPYC, Intel Xeon).", "HSE06 single point in our DFT code, 4 runs (170 atoms): 587 to 910 s each on 16 vCPUs (AMD EPYC, Intel Xeon)."]}